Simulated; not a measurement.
{"formula": "LaPdSb2", "space_group": "P4/nmm", "property": "relaxed structure and formation energy", "method": {"name": "r²SCAN+rVV10", "program": "dft", "known_error": "On compounds with a large volume per atom in our tests, it missed measured formation enthalpies by 0.06 eV per atom and volumes by 1.7% on average. Its competing phases and elements may have used one too. Put on one zero, their energies agreed within 0.13 meV per atom in nine of ten, but about one magnetic run in fifty ended in another state."}, "notes": ["A learned potential took the relaxation's first steps, and DFT finished it. No distortion of lower symmetry was looked for, except any that an order of spins or orbitals brings, so the crystal may be unstable against one.", "The values with spin–orbit coupling rest on a further run, with no atom moved. All the others leave it out.", "The hull is built from a list of measured and predicted phases of these elements, in the same method. Most of those were relaxed by a learned potential and then loosely by DFT, which in a few left the potential's cell as it was.", "In our tests the cohesive energies of 22 transition metals missed by 0.4 eV per atom on average, and a compound carries its elements' errors in proportion.", "The states at the Fermi level are averaged over about 0.1 eV.", "A label such as Sb1 counts that element's sites, in the structure's order.", "Our list of phases has no other structure of this formula, so none was compared."], "values": {"formation_energy_eV_per_atom": -0.989, "energy_above_hull_meV_per_atom": 10, "cohesive_energy_eV_per_atom": 4.56, "band_gap_eV": 0.0, "states_at_fermi_level_per_eV_per_atom": 0.68, "unenhanced_sommerfeld_coefficient_mJ_per_K2_per_mol_of_atoms": 1.61, "density_g_per_cm3": 7.93, "volume_Å3_per_atom": 25.6, "magnetic_order": "none", "formation_energy_with_spin_orbit_eV_per_atom": -0.988, "band_gap_with_spin_orbit_eV": 0.0, "states_at_fermi_level_with_spin_orbit_per_eV_per_atom": 0.68, "dimensions_of_bonding": 3, "is_polar": false, "nearest_neighbours_Å": {"Pd–Sb": 2.68, "Sb–Sb": 3.18, "La–Sb": 3.35}, "neighbours": {"La": "8 Sb (4 at 3.35 and 4 at 3.39 Å) and 4 Pd at 3.38 Å [distorted cuboctahedron; 1 more Sb at 3.98 Å]", "Pd": "4 Sb at 2.68 Å, 4 Pd at 3.18 Å and 4 La at 3.38 Å", "Sb1": "4 Sb at 3.18 Å and 4 La at 3.39 Å", "Sb2": "4 Pd at 2.68 Å and 4 La at 3.35 Å [1 more La at 3.98 Å]"}, "lowest_mixture_of_other_formulas": [{"formula": "LaPd2Sb2", "space_group": "P4/nmm", "share_of_atoms": 0.417, "formation_energy_eV_per_atom": -0.96, "structure_is_from": "the Materials Project"}, {"formula": "LaPdSb3", "space_group": "Pbcm", "share_of_atoms": 0.417, "formation_energy_eV_per_atom": -0.83, "structure_is_from": "the Materials Project"}, {"formula": "LaSb", "space_group": "Fm-3m", "share_of_atoms": 0.167, "formation_energy_eV_per_atom": -1.52, "structure_is_from": "the Materials Project"}], "energy_above_that_mixture_meV_per_atom": 10}, "structure": {"origin_choice": 2, "cell": {"a": 4.502, "c": 10.105}, "sites": [["La", "2c", 0.25, 0.25, 0.2492], ["Pd", "2a", 0.75, 0.25, 0], ["Sb", "2b", 0.75, 0.25, 0.5], ["Sb", "2c", 0.25, 0.25, 0.8557]], "relaxed_in": "r²SCAN+rVV10", "before_relaxation": {"source": "a calculated one from the Materials Project", "space_group": "P4/nmm", "origin_choice": 2, "cell": {"a": 4.534, "c": 10.139}, "sites": [["La", "2c", 0.25, 0.25, 0.2496], ["Pd", "2a", 0.75, 0.25, 0], ["Sb", "2b", 0.75, 0.25, 0.5], ["Sb", "2c", 0.25, 0.25, 0.8577]]}}, "notes_on_the_results": {"notes": ["The formation energy is relative to double hcp La, fcc Pd (ferromagnetic in r²SCAN+rVV10, unlike the real metal; the moments lower it by about 10 meV per atom) and rhombohedral Sb.", "The relaxed crystal is itself among the listed phases, one from the Materials Project, and the Materials Project or the COD lists a sample in its space group.", "No lower state came from starting with parallel or opposed spins."]}, "run_times": {"relaxation_and_ground_state": ["r²SCAN+rVV10 single point, 9 runs (8 atoms): from 10 s (192 k-points, light settings) to 23 s (192 k-points, spin-polarised, light settings) on 4 vCPUs, summing to 2.2 min.", "r²SCAN+rVV10 single point, 3 runs (16 atoms, spin-polarised, light settings): from 9 s (98 k-points) to 10 s (96 k-points) on 16 vCPUs (AMD EPYC), summing to 28 s.", "r²SCAN+rVV10 relaxation (8 atoms, 196 k-points, 5 steps): 6 s on 16 vCPUs (AMD EPYC).", "r²SCAN+rVV10 single point with band energies (8 atoms, 216 k-points, bands at 115 k-points): 10 s on 16 vCPUs (AMD EPYC).", "r²SCAN+rVV10 single point with density of states (8 atoms, 147 k-points, 1,176-point k-mesh for the density of states): 7 s on 16 vCPUs (AMD EPYC).", "r²SCAN+rVV10+SOC single point with density of states (8 atoms, 147 k-points, 1,176-point k-mesh for the density of states): 22 s on 16 vCPUs (AMD EPYC).", "Together these used 28 vCPU-minutes."]}}